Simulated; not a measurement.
{"formula": "Cs2KNiF6", "space_group": "I4/mmm", "property": "dielectric response", "method": {"name": "r²SCAN+U (U = 2.4 eV on Ni) finite displacements for the vibrations and the Born charges, by forces and Berry phases, and HSE06 perturbation theory for the electronic permittivity, at 0 K, in its magnetic order", "program": "dft", "known_error": "In our tests of this method on magnetic insulators in which HSE06 gave a value, most of them with a U, the electronic permittivity was typically 5% from the measured one (12 crystals, whose mean errors reached 10%), and the static one typically 7% (15, many measured at room temperature, whose mean errors reached 21%)."}, "notes": ["Perturbation theory here doesn't take r²SCAN with spin, so the electronic permittivity is HSE06's, on the same structure.", "The indices and the reflectance, at normal incidence, hold well below the gap and above the vibrations, and the polarisability is by Clausius and Mossotti's relation. A single permittivity is a mean over directions, and the single index and the reflectance follow from the mean electronic permittivity. The principal indices are listed lowest first, and the birefringence is their spread.", "Tensors have x along a and y in the plane of a and b, and a Born tensor is that of the atom at its site's listed position, with a row for each direction of the field. An element's sites are numbered in the structure's order.", "The listed frequencies are harmonic, at Γ and transverse, with each degenerate set given once. Stability away from Γ wasn't calculated.", "The remaining notes are on the crystal's structure and ground state.", "In our tests on five chlorides and bromides, the gap in r²SCAN with a U was up to 1.5 eV too narrow. We have tested no fluoride, whose gap may be several eV too narrow.", "r²SCAN+U can choose the wrong magnetic order, or give one to a crystal that really has none.", "With a U, an order of the d orbitals can distort a crystal far more than it really does."], "caution": "Some of these results are doubtful; see the notes after them.", "structure": {"cell": {"a": 6.368, "c": 8.756}, "sites": [["Cs", "4d", 0, 0.5, 0.25], ["K", "2a", 0, 0, 0], ["Ni", "2b", 0, 0, 0.5], ["F", "4e", 0, 0, 0.2954], ["F", "8h", 0.2854, 0.2854, 0]], "relaxed_in": "r²SCAN+U (U = 2.4 eV on Ni)", "starting_structure": "a calculated one from the Materials Project"}, "values": {"static_permittivity": 6.12, "electronic_permittivity": 2.36, "ionic_permittivity": 3.76, "refractive_index": 1.54, "principal_refractive_indices": [1.531, 1.531, 1.551], "birefringence": 0.02, "reflectance_below_the_gap": 0.045, "electronic_polarisability_Å3_per_formula_unit": 13.2, "static_permittivity_tensor": [[6.02, 0, 0], [0, 6.02, 0], [0, 0, 6.33]], "electronic_permittivity_tensor": [[2.34, 0, 0], [0, 2.34, 0], [0, 0, 2.4]], "born_charges_e": [{"site": "Cs", "mean": 1.35, "tensor": [[1.32, 0, 0], [0, 1.32, 0], [0, 0, 1.39]]}, {"site": "K", "mean": 1.35, "tensor": [[1.36, 0, 0], [0, 1.36, 0], [0, 0, 1.35]]}, {"site": "Ni", "mean": 2.31, "tensor": [[2.28, 0, 0], [0, 2.28, 0], [0, 0, 2.37]]}, {"site": "F1", "mean": -0.96, "tensor": [[-0.65, 0, 0], [0, -0.65, 0], [0, 0, -1.59]]}, {"site": "F2", "mean": -1.11, "tensor": [[-1.24, -0.3, 0], [-0.3, -1.24, 0], [0, 0, -0.83]]}], "infrared_active_frequencies_cm-1": [89, 92, 159, 164, 205, 283, 314, 448, 605], "permittivity_that_each_adds": [0.74, 1.27, 0.45, 0.78, 0.05, 0.02, 0.01, 0.33, 0.09], "other_optical_frequencies_cm-1": [69, 71, 86, 89, 96, 197, 231, 255, 439, 539], "highest_polar_longitudinal_frequency_cm-1": 642}, "ground_state": {"method": "r²SCAN+U", "program": "dft", "energy_above_hull_meV_per_atom": 0, "magnetic_order": "ferromagnetic", "kind_of_order_is_decided_in_this_method": false}, "notes_on_the_results": {"notes": ["Of the 3.76 that the ions add to the mean permittivity, 1.27 comes from the vibration at 92 cm⁻¹ (kinetic energy 44% Cs, 29% F, 16% Ni and 10% K), 0.78 from that at 164 cm⁻¹ (78% K and 19% F) and 0.74 from that at 89 cm⁻¹ (44% Cs, 29% F, 16% Ni and 11% K). The polar vibrations' mean frequency, weighted by what each adds and taken over inverse squares, is 113 cm⁻¹.", "The lowest optical vibration's kinetic energy is 100% Cs, and the highest one's 56% F and 44% Ni.", "Where the gap without exact exchange is narrow or closed, as it is here, HSE06's electronic permittivity can be far off.", "The structure's symmetry forbids piezoelectricity.", "For comparison, the crystal was relaxed again and calculated wholly in PBEsol, with a U of 6.2 eV on Ni. Its volume there is 1.1% smaller. Its gap on the k-mesh is then 1.10 eV. That gives a mean electronic permittivity of 2.61 and a static one of 7.28, with the lowest vibration at 64 cm⁻¹. That relaxation, and any run in PBEsol with phonons or Berry phases, count in this record's times, but not in its values.", "The remaining notes are on the crystal's structure and ground state.", "The crystal's relaxation began in space group Fm-3m with 10 atoms in the primitive cell, and didn't keep that symmetry.", "The magnetic order is undecided, since the lowest states are too close to rank with confidence."]}, "run_times": {"this_property": ["r²SCAN+U finite-difference Γ-point phonons with their ground state (10 atoms, 5×5×5 k-mesh, spin-polarised): 55 s on 16 vCPUs (AMD EPYC).", "r²SCAN+U single point with Berry-phase polarisation, 10 runs (10 atoms, 6×6×6 k-mesh, spin-polarised): 14 to 42 s each on 4 vCPUs, summing to 4.7 min.", "r²SCAN+U single point with Berry-phase polarisation, 3 runs (10 atoms, 6×6×6 k-mesh, spin-polarised): 15 to 24 s each on 16 vCPUs, summing to 60 s.", "HSE06 single point (10 atoms, 75 k-points, spin-polarised): 88 s on 16 vCPUs (Intel Xeon).", "HSE06 DFPT permittivity and Born charges with their ground state (10 atoms, 75 k-points, further k-points of its own for the field's response, spin-polarised): 4.7 min on 32 vCPUs (AMD EPYC).", "PBEsol+U single point, 5 runs (10 atoms, spin-polarised): from 7 s (3×3×3 k-mesh, light settings) to 19 s (6×6×6 k-mesh) on 4 vCPUs (AMD EPYC), summing to 54 s.", "PBEsol+U search for the lowest filling of the orbitals, 2 runs (10 atoms, 16 k-points, spin-polarised, light settings): 4 to 14 s each on 4 vCPUs (AMD EPYC).", "PBEsol+U relaxation (10 atoms, 75 k-points, spin-polarised, 6 steps): 16 s on 4 vCPUs (AMD EPYC).", "PBEsol+U single point with band energies, 3 runs (10 atoms, 6×6×6 k-mesh, spin-polarised): from 15 s (bands at 11 k-points) to 24 s (bands at 60 k-points) on 4 vCPUs (AMD EPYC), summing to 55 s.", "PBEsol+U DFPT Γ-point phonons, permittivity and Born charges with their ground state (10 atoms, 5×5×5 k-mesh, further k-points of its own for the field's response, spin-polarised): 27 s on 16 vCPUs (AMD EPYC).", "Together these used 4.0 vCPU-hours."]}}